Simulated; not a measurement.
{"formula": "ScTi2Ir9", "space_group": "P4/mmm", "property": "Mössbauer parameters", "of": {"nucleus": "193Ir"}, "method": {"name": "r²SCAN", "program": "dft", "known_error": "These runs use's own PAW data, which differ from the ground state's."}, "notes": ["Spin–orbit coupling is left out, which can move the gradients at and beside Ir. In our tests it moved some heavy elements' by next to nothing, and Bi's in Bi₂Se₃ by over half."], "caution": "Some of these results are doubtful; see the notes after them.", "values": {"sites": {"Ir1": {"isomer_shift_mm_per_s": 0.67, "quadrupole_splitting_mm_per_s": -1.26, "Vzz_1e21_V_per_m2": -8.14, "asymmetry": 0, "Vzz_axis": "along c"}, "Ir2": {"isomer_shift_mm_per_s": 0.7, "quadrupole_splitting_mm_per_s": -0.66, "Vzz_1e21_V_per_m2": -4.31, "asymmetry": 0.07, "Vzz_axis": "at right angles to c"}, "Ir3": {"isomer_shift_mm_per_s": 0.75, "quadrupole_splitting_mm_per_s": -0.43, "Vzz_1e21_V_per_m2": -2.77, "asymmetry": 0, "Vzz_axis": "along c"}, "Ir4": {"isomer_shift_mm_per_s": 0.75, "quadrupole_splitting_mm_per_s": -0.77, "Vzz_1e21_V_per_m2": -4.97, "asymmetry": 0.15, "Vzz_axis": "at right angles to c"}}, "mean_isomer_shift_mm_per_s": 0.73}, "structure": {"cell": {"a": 3.873, "c": 11.623}, "sites": [["Sc", "1a", 0, 0, 0], ["Ti", "2g", 0, 0, 0.3336], ["Ir", "1c", 0.5, 0.5, 0], ["Ir", "2e", 0, 0.5, 0.5], ["Ir", "2h", 0.5, 0.5, 0.3356], ["Ir", "4i", 0, 0.5, 0.173]], "relaxed_in": "r²SCAN", "starting_structure": "a guess, made by putting other elements into another crystal's structure, and relaxing or resizing it with learned potentials"}, "ground_state": {"method": "r²SCAN", "program": "dft", "energy_above_hull_meV_per_atom": 7, "magnetic_order": "none"}, "notes_on_the_results": {"notes": ["The parameters are for atoms at rest. Velocities are for the γ ray of 73 keV. The splitting has the sign of eQVzz, for the ground level's tabulated quadrupole moment Q of +751 mb (Stone, IAEA, INDC(NDS)-0833, 2021). A site's number counts its element's sites in the structure's order.", "At Ir2, a coarser mesh of k-points changes the quadrupole splitting by 0.06 mm/s.", "At Ir3, a coarser mesh of k-points changes the quadrupole splitting by 0.06 mm/s.", "At Ir4, a coarser mesh of k-points changes the quadrupole splitting by 0.06 mm/s.", "By Löwdin's projections in the DFT code, Ir1's d orbitals hold 7.98 electrons, and dxy + dx²−y² − (dxz + dyz)/2 − dz² is +0.15, with z along the axis of Vzz; Ir2's d orbitals hold 7.92 electrons, and dxy + dx²−y² − (dxz + dyz)/2 − dz² is +0.10, with z along the axis of Vzz; Ir4's d orbitals hold 7.93 electrons, and dxy + dx²−y² − (dxz + dyz)/2 − dz² is +0.11, with z along the axis of Vzz. These counts move charge from anions to cations, so they compare only between sites with like neighbours, and to about 0.03 electron. A positive imbalance makes Vzz more positive, but uneven p orbitals, which aren't counted, often outweigh it.", "The isomer shift is against Ir metal, from the density at the nucleus by a straight line that is fitted to the measured shifts of 7 sites. So few sites make the known error itself unsure, and five of them are complex ions, which we calculated in salts of our own choice."]}, "run_times": {"this_property": ["r²SCAN single point with electric field gradients (12 atoms, 1,152 k-points): 82 s on 4 vCPUs (Intel Xeon).", "r²SCAN single point with electric field gradients on a coarser k-mesh as a check (12 atoms, 486 k-points): 48 s on 4 vCPUs (Intel Xeon).", "r²SCAN single point (12 atoms, 486 k-points): 28 s on 4 vCPUs (AMD EPYC).", "Together these used 11 vCPU-minutes."]}}